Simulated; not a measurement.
{"formula": "PtGeS3", "space_group": "C2/m", "property": "Bader charges", "method": {"name": "r²SCAN+rVV10, with Bader's analysis of the density", "program": "our DFT code", "known_error": "In our tests on over 100 crystals, our DFT code's and VASP's mean charges of an element differed by 0.01 e in the median, and by about 0.3 e at most, in perchlorates, where our DFT code's match a calculation with all the electrons."}, "notes": ["Sites are numbered by element in the order of the structure's list, and are given only where an element's atoms differ by 0.05 e or more.", "A Bader charge is not an oxidation state: in a salt it's usually smaller, and in an alloy it also counts how the atoms share the space.", "Our own script averages the atoms' charges, and gives any maximum of the density on a bond between two like atoms of a non-metal or metalloid to those atoms.", "The values leave out spin–orbit coupling.", "The remaining notes are on the crystal's structure and ground state.", "The gap in r²SCAN+rVV10 is typically 20 to 30% too narrow, by our tests."], "structure": {"cell": {"a": 14.324, "b": 3.479, "c": 9.167, "beta": 109.06}, "sites": [["Pt", "4i", 0.1182, 0, 0.4786], ["Ge", "4i", 0.4184, 0, 0.1928], ["S", "4i", 0.1265, 0, 0.9674], ["S", "4i", 0.3242, 0, 0.3469], ["S", "4i", 0.4164, 0, 0.6994]], "relaxed_in": "r²SCAN+rVV10", "starting_structure": "a calculated one from the Alexandria database"}, "values": {"mean_charges_e": {"Pt": 0.28, "Ge": 1.37, "S": -0.55}, "charges_of_unlike_sites_e": {"S1": -0.72, "S2": -0.46, "S3": -0.46}, "mean_basin_volumes_Å3": {"Pt": 20.7, "Ge": 12.8, "S": 24.8}}, "ground_state": {"method": "r²SCAN+rVV10", "program": "our DFT code", "energy_above_hull_meV_per_atom": 52, "magnetic_order": "none"}, "run_times": {"this_property": ["Our DFT code, r²SCAN+rVV10 single point with Bader charges (10 atoms, 180 k-points): 9 s on 16 vCPUs (AMD EPYC)."]}}